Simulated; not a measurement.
{"step": "Hf(CH2)(CH3)Cp2* → Hf(CH3)Cp2* + CH2*", "abbreviations": {"Cp": "cyclopentadienyl, C5H5"}, "face": "HfN(100)", "about": "Part of a network of reactions for the thermal atomic layer deposition of HfN on itself. The slab was cut from the crystal at rev-vdW-DF2's lattice (a = 4.529 Å), and is 6.9 Å thick, with its lowest 50% of atoms held and Hf and N outermost. In rev-vdW-DF2 it had the lowest surface energy of 6 endings with the film's own formula, of 6 low-index faces that aren't polar, each in its smallest cell. In rev-vdW-DF2's tests of this slab with Cl, CO and an adatom, a finer k-mesh than the energies' moved an energy of adsorption by up to 0.02 eV (1.1%), a wider cell (where the site was the same) by 0.01 eV (0.6%), and more held layers by 0.07 eV (3.0%), where the percentages are of those energies' mean size. Its low work function can bring the program's warning of density in the vacuum, but 7.5 Å more vacuum moved the energies of NH₃, NH₂ and Br by at most 0.001 eV (0.1% of their binding). Vibrations are taken on a rigid slab, so by the reduced mass the stretch of a bond to one of its N, other than H's, can be a quarter or more too low.", "method": "Plane-wave PAW DFT in our DFT code. rev-vdW-DF2 made the structures and vibrations, from starts that learned potentials proposed, and r²SCAN+rVV10, optB88-vdW and RPBE are single points on those structures. optB88-vdW is close kin to rev-vdW-DF2, so their agreement shows little, and RPBE has no dispersion, so it binds large fragments too weakly. A star marks what is adsorbed. Each fragment is alone in its cell on a clean face, where a film that grows is crowded and rough. Energies are electronic, with no zero-point energy unless they say so. The slab is Hf60N60, with its lowest 60 atoms held, in a cell of 1.54 nm² by 27.5 Å, with a dipole correction. Its k-mesh is 2×2 shifted for structures and 3×3 shifted for energies, which are extrapolated from a Gaussian smearing of 0.2 eV. Each energy had a search for lower electronic states. rev-vdW-DF2's also tested for a magnet, and the other methods have spin only where it found one. Wavenumbers are with the slab held still, so by the reduced mass the stretch of a bond to one of its atoms is too low, by up to about half where that atom is much the lighter. Reactants and products are each at their lowest found, and apart, from runs that aren't among those timed here. Atoms count as bonded within 1.22 times the sum of their covalent radii plus 0.1 Å, and hollows of different stacking aren't told apart.", "search": "The learned potential PET-MAD began 18 scans and 40 guesses with the bonds half made, and refined the lowest, which it also tried at 24 other places. Another learned potential climbed from 32 copies of the lowest tops. DFT tried 3 of the lowest paths, and a lower one may exist. Moves between sites and conformers are taken to be faster than the step. One calculator jumped between all these structures, which is the likely cause of any warning on its trajectory's energy.", "known_errors": ["Against 15 barriers of small molecules on Ru, Rh, Ir and NiAl, derived from measurements (three are those of functionals that match molecular beams, one of them RPBE), the mean absolute error was 0.41 eV (46% of the mean size) in rev-vdW-DF2, 0.50 (55%) in r²SCAN+rVV10, 0.35 (39%) in optB88-vdW and 0.16 (18%) in RPBE. On average rev-vdW-DF2 put the 7 from the gas 0.56 eV (77%) too low, the 5 splittings on the surface 0.29 eV (31%) too low and the 3 recombinations 0.28 eV (22%) too high. In rev-vdW-DF2, 29 differences between them of over 0.2 eV (0.87 on average) were 58% off, and 86% had the right sign. So rev-vdW-DF2 missed our pass mark (0.2 eV and 25%, with differences under 50% off and 85% right in sign). RPBE met it. Trends between faces are barely tested. No measured case had a halogen, a precursor or a large ligand, or was on Mo or a silicide.", "In all 26 whole reactions that were checked against tabulated enthalpies (of metal halides, carbonyls and RuO₄), all four methods put the way from the gaseous precursor to the film too far uphill, by a mean 1.6 to 1.9 eV a molecule (47% to 57% of the mean size). Their spread doesn't show this error, and how it's shared among the steps is unknown.", "A random 162 steps were searched again on PET-MAD alone, about three times as hard and from another seed. In rev-vdW-DF2 its top was over 0.1 eV lower (about 14% of a typical barrier) in 24, and that much higher in 11. Only 10 of the lower ones were converged saddles that lead to the products, and those were at most 0.5 eV lower.", "As a test of the program alone, VASP made r²SCAN+rVV10 single points on the same structures for 1099 steps of smaller fragments without spin. Its barriers differed from our DFT code's by a mean 0.004 eV (0.6% of their mean size), and by at most 0.03."], "outcome": "The top is a saddle that was converged on DFT's forces, with a negative curvature along its mode. DFT relaxations from its two sides gave the structures before and after it. Those could stop at 0.05 eV/Å, so either may be a shelf and no true minimum.", "top_above_the_reactants_eV": {"rev-vdW-DF2": 1.19, "r²SCAN+rVV10": 1.05, "optB88-vdW": 1.14, "RPBE": 1.72, "range": "0.67 eV, 53% of their mean size (0.14 eV without RPBE)"}, "reaction_energy_eV": {"r²SCAN+rVV10": 0.13, "optB88-vdW": 0.37, "RPBE": 1.3, "signs": "agree"}, "rates": {"about": "By transition-state theory, at kT/h over the highest in free energy of the top and the two sides, with no tunnelling, diffusion or count of equivalent paths. Where two fragments meet, a constant is per site, and is to be multiplied by both coverages. The adsorbate's atoms vibrate harmonically on a rigid slab, with imaginary modes and those under 50 cm⁻¹ raised to that, which understates the entropy of what is loosely bound.", "°C": [200, 300, 400], "forward": {"rev-vdW-DF2_zero_point_change_to_the_top_eV": -0.03, "rev-vdW-DF2_prefactor_over_the_top_at_300_°C_per_s": "3.8e+11", "log10_rate_constant_per_s": {"rev-vdW-DF2": [-0.8, 1.4, 2.9], "r²SCAN+rVV10": [0.7, 2.6, 3.9], "optB88-vdW": [-0.2, 1.9, 3.3], "RPBE": [-6.4, -3.3, -1.1], "range": [7.1, 5.9, 5.0], "range_without_RPBE": [1.5, 1.2, 1.0]}}, "backward": {"rev-vdW-DF2_zero_point_change_to_the_top_eV": 0.01, "rev-vdW-DF2_prefactor_over_the_top_at_300_°C_per_s": "5.5e+12", "log10_rate_constant_per_s": {"rev-vdW-DF2": [3.5, 5.1, 6.3], "r²SCAN+rVV10": [2.7, 4.5, 5.7], "optB88-vdW": [4.4, 5.9, 6.9], "RPBE": [8.1, 8.9, 9.5], "range": [5.4, 4.4, 3.8], "range_without_RPBE": [1.7, 1.4, 1.2]}}}, "in_rev-vdW-DF2": {"apart": {"Hf(CH2)(CH3)Cp2*": "C to 1 Hf (×2); H to 1 Hf (×2)", "Hf(CH3)Cp2*": "Hf to 4 Hf and 1 N; C to 1 Hf (×3); H to 1 Hf (×2)", "CH2*": "C to 2 Hf"}, "along_the_path": {"before": {"eV_against_the_top_on_the_structures_mesh": -1.11, "parting_Hf1–C2_Å": 2.18, "bonded": "C to 1 Hf (×2)"}, "top": {"eV_against_the_top_on_the_structures_mesh": 0.0, "parting_Hf1–C2_Å": 3.37, "bonded": "Hf to 2 Hf; C to 2 Hf; C to 1 Hf"}, "after": {"eV_against_the_top_on_the_structures_mesh": -0.75, "parting_Hf1–C2_Å": 3.98, "bonded": "Hf to 4 Hf and 1 N; C to 2 Hf; C to 1 Hf (×3); H to 1 Hf (×3)"}}, "at_the_top": {"bonds_to_the_slab_Å": {"Hf1–Hf(s)": [3.37, 3.69], "C2–Hf(s)": [2.28, 2.41], "C5–Hf(s)": [2.81]}, "own_bonds_Å": {"Hf1–C5": 2.32, "Hf1–C9": 2.49, "Hf1–C11": 2.56, "C9–C11": 1.42, "Hf1–C13": 2.58, "C11–C13": 1.41, "Hf1–C15": 2.51, "C13–C15": 1.42, "Hf1–C17": 2.45, "C9–C17": 1.42, "C15–C17": 1.43, "Hf1–C19": 2.56, "Hf1–C21": 2.6, "C19–C21": 1.42, "Hf1–C23": 2.57, "C21–C23": 1.42, "Hf1–C25": 2.46, "C23–C25": 1.42, "Hf1–C27": 2.46, "C19–C27": 1.41, "C25–C27": 1.43}, "bader_charge_e": -1.2, "bader_charges_e": {"Hf1": 1.64, "C2": -0.86, "C5": -0.47, "C9": -0.14, "C11": -0.12, "C13": -0.16, "C15": -0.19, "C17": -0.17, "C19": -0.14, "C21": -0.22, "C23": -0.11, "C25": -0.17, "C27": -0.17}, "work_function_eV": {"clean": 2.87, "with_it": 2.73}, "d_band_centre_of_the_bonded_atoms_when_clean_eV": 1.44, "largest_move_of_a_slab_atom_Å": 0.43, "wavenumbers_cm-1": "34i 36 58 65 75 76 86 101 144 212 218 237 245 251 264 273 279 292 305 375 416 442 492 547 581 584 587 593 630 651 703 762 768 776 777 787 799 818 825 826 833 856 864 875 880 986 998 999 1004 1042 1048 1052 1056 1069 1119 1120 1229 1238 1299 1347 1354 1364 1368 1412 1415 1417 1420 1421 1463 2820 2889 2904 2949 3000 3024 3043 3101 3105 3134 3138 3143 3147 3154 3157", "structure_Å": "Hf1 0.00 0.00 3.14; C2 2.12 2.34 1.96; H3 1.76 3.30 2.38; H4 2.44 1.71 2.81; C5 -1.56 -1.64 2.64; H6 -1.08 -2.48 2.09; H7 -2.43 -1.22 2.09; H8 -2.01 -2.12 3.52; C9 -0.94 1.19 5.11; H10 -0.63 0.87 6.11; C11 -2.09 0.74 4.42; H12 -2.80 -0.01 4.76; C13 -2.14 1.43 3.19; H14 -2.96 1.35 2.46; C15 -1.01 2.29 3.10; H16 -0.85 3.04 2.33; C17 -0.27 2.14 4.30; H18 0.65 2.67 4.55; C19 2.46 -0.69 3.29; H20 3.19 -0.18 2.68; C21 1.77 -1.89 2.95; H22 2.01 -2.52 2.09; C23 0.91 -2.23 4.03; H24 0.26 -3.10 4.07; C25 1.02 -1.21 5.01; H26 0.52 -1.21 5.97; C27 1.99 -0.27 4.56; H28 2.33 0.62 5.09; Hf(s) 0.53 1.70 0.28; Hf(s) 1.18 -1.38 -0.08; Hf(s) 3.46 2.51 0.13; Hf(s) -1.94 -2.15 -0.10"}}, "notes": ["Whatever has over nine atoms other than H is in a wider cell than the rest. Each energy is taken against its own cell's clean slab."], "run_times": ["a search for a fragment's poses with the learned potential PET-MAD (148 atoms): 1,058 s on 16 vCPUs (Intel Xeon).", "a search for a step's saddles with the learned potential PET-MAD (148 atoms): 3,620 s on 16 vCPUs (AMD EPYC).", "rev-vdW-DF2 search for a saddle and its ends in our DFT code, with the learned potential PET-MAD choosing the steps, 2 runs (148 atoms): 3,713 to 27,887 s each on 16 vCPUs (Intel Xeon).", "rev-vdW-DF2 relaxation of a slab in our DFT code (120 atoms): 125 s on 16 vCPUs (AMD EPYC).", "a run of our DFT code that needed more memory, 6 runs (120 to 148 atoms): 345 to 2,286 s each on 16 vCPUs (AMD EPYC, Intel Xeon).", "rev-vdW-DF2 single point on a slab in our DFT code, with a search for lower electronic states, 2 runs (120 to 148 atoms): 897 to 1,102 s each on 32 vCPUs (AMD EPYC, Intel Xeon).", "r²SCAN+rVV10 single point on a slab in our DFT code, with a search for lower electronic states, 2 runs (120 to 148 atoms): 818 to 994 s each on 16 vCPUs (Intel Xeon).", "optB88-vdW single point on a slab in our DFT code, with a search for lower electronic states, 2 runs (120 to 148 atoms): 196 to 323 s each on 16 vCPUs (AMD EPYC, Intel Xeon).", "RPBE single point on a slab in our DFT code, with a search for lower electronic states, 2 runs (120 to 148 atoms): 207 to 226 s each on 16 vCPUs (AMD EPYC, Intel Xeon).", "rev-vdW-DF2 single point on a slab in our DFT code, with a search for lower electronic states (120 atoms): 122 s on 16 vCPUs (AMD EPYC).", "searches for saddles and their ends with a learned potential, and not DFT (148 atoms): 18 s on one shared H100.", "rev-vdW-DF2 force constants of an adsorbate by finite differences in our DFT code, 5 runs (148 atoms): 1,346 to 3,549 s each on 32 vCPUs (AMD EPYC, Intel Xeon)."]}